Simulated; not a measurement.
{"formula": "LaAl2", "space_group": "Fd-3m", "property": "surface energy and work function", "of": {"face": "(1 1 1)", "terminations": ["Al, with La at 0.59 Å beneath it as cut", "La, with 3 Al at 1.76 Å beneath it as cut"]}, "method": {"name": "r²SCAN on a slab", "program": "our DFT code", "known_error": "In our r²SCAN tests, work functions were 0.2 eV too low on average and up to 0.7 (37 faces of 16 crystals), and five elements' mean surface energies within 21% of measurement; compounds' are untested."}, "notes": ["The surface stress is rough: in our test on one face of a metal, it went from 0.8 to 1.9 N/m with the mesh and the thickness.", "The cut breaks 31.4 La–Al (3.37 Å), 10.5 Al–Al (2.88 Å) and 10.5 La–La (3.52 Å) bonds per nm², for the two new faces together.", "The slab's two sides differ, so its energy and stress are their means, and any pair of numbers is in the order of the terminations.", "The slab is bare and stoichiometric. A learned potential (PET-OMat) chose its cut and starting positions, from which r²SCAN relaxed it, with its middle held. A reconstruction may have been missed, and no other thickness was tried."], "caution": "The crystal's structure or ground state is in some doubt; see the notes after the results.", "structure": {"origin_choice": 2, "cell": {"a": 8.134}, "sites": [["La", "8a", 0.125, 0.125, 0.125], ["Al", "16d", 0.5, 0.5, 0.5]], "relaxed_in": "r²SCAN", "starting_structure": "a calculated one from the Materials Project", "slab": {"atoms": 18, "thickness_A": 14.1, "surface_cell": {"a": 5.75, "b": 5.75, "gamma": 120.0}}}, "values": {"mean_surface_energy_J_per_m2": 1.24, "work_function_eV": [3.42, 1.65], "mean_tensile_surface_stress_averaged_over_directions_N_per_m": 2.3, "outer_atoms_move_out_from_slab_middle_A": [{"Al": -0.17}, {"La": -0.11}]}, "ground_state": {"method": "r²SCAN", "program": "our DFT code", "energy_above_hull_meV_per_atom": 0, "magnetic_order": "none"}, "notes_on_the_results": {"notes": ["Another cut of this face gives 1.15 J/m².", "The remaining notes are on the crystal's structure and ground state.", "Only estimates put some other structures of this formula higher, so one may still be lower. They rest partly on a stored DFT result in VASP's r²SCAN, shifted by a fit to the scale of our DFT code's r²SCAN, and partly on a structure that a learned potential relaxed, and DFT didn't."]}, "run_times": {"this_property": ["The learned potential PET-OMat, first guess at the structure, which DFT may not use (6 atoms): 8 s on 4 vCPUs (AMD EPYC).", "The learned potential PET-OMat, screening and relaxations of candidate slabs, 4 runs (at most 112 atoms): from 33 s (1 face) to 1.9 min (7 faces) on 16 vCPUs (AMD EPYC), summing to 3.8 min.", "Our DFT code, r²SCAN relaxation in a fixed cell, 7 runs (cell with vacuum): from 17 s (18 atoms, 49 k-points, 4 steps) to 65 s (30 atoms, 35 k-points, 5 steps) on 16 vCPUs, summing to 5.2 min.", "Our DFT code, r²SCAN single point, 10 runs: from 14 s (18 atoms, 100 k-points, cell with vacuum) to 53 s (30 atoms, 70 k-points, cell with vacuum) on 16 vCPUs (AMD EPYC), summing to 5.3 min.", "Our DFT code, r²SCAN single point, 3 runs (6 atoms): from 35 s (1,400 k-points) to 78 s (1,610 k-points) on 4 vCPUs (AMD EPYC), summing to 2.6 min.", "Together these used 4.0 vCPU-hours.", "These runs were for 7 cuts of its faces together."]}}